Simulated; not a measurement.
{"material": "amorphous Si₇₃H₂₇ at 1.958 g/cm³", "nominal_atomic_percent": {"H": 27.0, "Si": 73.0}, "how_its_cells_were_made": "Learned potentials (NEPs) cooled 6 melts of about 126 atoms (starting temperature 2000 to 2300 K) at 18 to 290 K/ps, at the stated density. Of several coolings of each, the amorphous one of lowest energy was annealed by the learned potential PET-MAD. The amorphous ones were 6 from NEP89. VASP, in r²SCAN+rVV10 without spin, then relaxed each glass's atoms at 0 K. Springs hindered gas molecules from forming while it was hot. The density is an input. So fast a quench leaves far more dangling bonds than a real film has, and the composition may really crystallise or unmix.", "cell": "Number 3 of 6. One cell's values scatter about the glass's.", "atoms_in_the_cell": {"H": 34, "Si": 92}, "structure": {"method": "A learned potential's quench, last relaxed in r²SCAN+rVV10 by our DFT code.", "cubic_cell_side_angstrom": 13.046, "positions_angstrom": {"H": [[2.29, 11.84, 5.5], [3.89, 2.09, 4.25], [1.26, 7.82, 11.95], [0.86, 5.17, 3.64], [12.28, 6.51, 5.84], [2.03, 9.25, 4.19], [2.63, 4.88, 1.93], [12.7, 8.51, 5.18], [2.26, 7.26, 8.06], [1.69, 12.13, 8.04], [2.37, 9.78, 12.82], [1.03, 5.39, 8.35], [0.08, 8.06, 2.69], [2.91, 1.57, 6.73], [2.83, 9.67, 2.11], [0.9, 1.82, 3.09], [11.71, 6.13, 3.55], [10.17, 3.44, 7.6], [10.96, 0.3, 6.4], [10.82, 10.23, 8.68], [12.02, 3.78, 3.09], [1.0, 12.51, 4.47], [3.22, 4.21, 8.22], [0.18, 11.32, 9.71], [12.54, 10.8, 5.93], [10.12, 3.28, 5.34], [10.27, 0.09, 8.32], [4.6, 4.22, 4.19], [11.95, 4.15, 5.91], [1.54, 8.11, 6.25], [4.91, 6.58, 7.6], [0.33, 10.34, 3.71], [0.21, 1.3, 8.62], [3.06, 5.51, 4.38]], "Si": [[11.94, 3.81, 10.11], [2.24, 1.74, 11.15], [3.78, 11.91, 5.44], [11.56, 5.43, 6.57], [11.4, 12.93, 3.35], [7.91, 9.93, 7.22], [3.91, 11.72, 1.09], [6.09, 1.05, 10.89], [1.88, 1.39, 2.04], [6.39, 7.61, 10.61], [8.81, 11.11, 11.3], [9.91, 3.19, 9.06], [5.58, 6.59, 6.26], [5.62, 9.79, 10.22], [3.9, 6.71, 4.61], [0.18, 1.83, 10.01], [4.25, 9.84, 6.36], [10.12, 7.24, 11.1], [3.88, 9.95, 8.66], [10.02, 9.89, 4.35], [4.35, 4.4, 9.18], [1.57, 2.63, 0.15], [9.38, 0.91, 9.19], [6.86, 11.45, 3.69], [3.07, 12.19, 8.63], [10.02, 12.53, 1.24], [10.93, 10.76, 2.39], [12.99, 5.78, 0.66], [2.55, 8.82, 0.91], [13.0, 11.78, 12.75], [8.75, 8.43, 3.06], [7.42, 1.57, 1.37], [12.0, 0.62, 11.67], [7.7, 4.06, 11.94], [9.15, 2.73, 2.42], [4.02, 0.61, 7.01], [2.77, 12.52, 10.89], [2.09, 4.88, 0.52], [1.58, 12.26, 1.33], [4.69, 12.27, 3.3], [0.45, 11.77, 3.31], [6.97, 5.71, 2.9], [6.37, 3.81, 8.25], [10.04, 9.28, 12.25], [5.35, 3.96, 12.64], [7.98, 1.72, 12.17], [4.75, 12.56, 12.1], [6.63, 9.11, 3.7], [9.02, 6.3, 3.86], [11.94, 9.83, 0.52], [10.04, 0.19, 5.24], [2.63, 8.52, 5.33], [9.13, 7.94, 7.59], [7.22, 4.9, 6.38], [11.03, 1.54, 1.82], [11.17, 8.91, 8.06], [11.53, 4.44, 12.36], [5.88, 3.8, 3.56], [0.99, 8.52, 10.66], [8.06, 4.48, 9.68], [8.55, 11.39, 5.4], [9.01, 5.04, 1.93], [7.33, 10.82, 0.12], [7.42, 11.0, 9.32], [4.3, 6.46, 10.29], [9.7, 0.27, 11.39], [11.83, 9.48, 5.86], [12.29, 2.38, 0.12], [4.02, 1.42, 2.92], [1.0, 10.9, 10.89], [8.35, 6.87, 9.56], [3.94, 5.82, 12.52], [5.28, 7.36, 2.82], [7.15, 0.27, 8.89], [12.61, 5.14, 2.91], [9.44, 5.47, 12.7], [2.77, 7.97, 9.26], [12.11, 7.53, 9.73], [7.0, 2.79, 5.35], [8.37, 8.82, 0.76], [6.27, 8.82, 5.98], [9.18, 2.31, 4.71], [4.64, 7.71, 0.62], [5.42, 2.68, 1.59], [5.17, 10.29, 12.56], [12.62, 5.51, 8.67], [9.3, 6.05, 6.18], [4.41, 2.72, 10.83], [6.11, 1.64, 7.27], [6.9, 7.2, 12.88], [0.32, 8.05, 1.21], [7.77, 12.39, 1.79]]}}, "density": {"method": "It's an input.", "g_per_cm3": 1.96}, "pressure": {"method": "The static pressure at that density, in r²SCAN+rVV10 by our DFT code.", "known_error": "It was within 1.5 GPa of VASP's in 19 films. It depends on the quench, and isn't a prediction of a deposited film's stress.", "gpa": 0.9}, "thermal_conductivity": {"method": "Calculated by the harmonic theory of Allen and Feldman, in r²SCAN+rVV10 without spin, by our plane-wave PAW DFT code. That relaxed the cell's atoms again at its volume, to 0.003 eV/Å, and found its force constants by perturbation theory, at 500 eV and the k-point (¼, ¼, ¼). They were interpolated to 4×4×4 wavevectors, with the long-ranged forces of the Born charges. A mode's diffusivity sums its couplings to the others by the heat flux, and we gave that sum's delta function a Gaussian's standard deviation of 1.1 meV, which is four spacings of the lower half of the modes. The modes have Bose–Einstein statistics, and the structure is frozen at every temperature. Anharmonicity, the long free paths of sound waves, any electrons' heat and a film's interfaces are left out.", "known_error": "It failed its check, and can read far too low. For 17 films of silicon nitride, silicon and carbon at room temperature, it gave a median 0.7 of the measured value, and 0.4 to 1.0 for eight in ten. It told them apart no better than one constant does. Hydrogenated silicon came out at a third of the measured value, and a bulk diamond-like carbon at under a tenth. Three carbon films read 0.8 to 1.5 at room temperature, and 0.4 to 0.9 at 100 K.", "at_300_k_w_per_m_k": 0.538, "along_x_y_and_z_at_300_k_w_per_m_k": [0.479, 0.592, 0.545], "by_temperature_w_per_m_k": {"100 K": 0.331, "150 K": 0.425, "200 K": 0.481, "250 K": 0.516, "300 K": 0.538, "400 K": 0.564, "500 K": 0.577, "600 K": 0.585}}, "dielectric_response": {"method": "Perturbation theory in r²SCAN+rVV10 by our DFT code, on a shifted 2×2×2 mesh, with the ions' part from the harmonic modes at Γ. One soft mode can dominate that part in a cell.", "known_error": "These weren't checked against measurements, and defect levels in a quenched cell's gap can inflate them. In 16 cells the electronic constant was a median 7% above that of a method in VASP, and the static one 11%.", "electronic_dielectric_constant": 11.4, "static_dielectric_constant": 12.7, "mean_born_charges_e": {"H": -0.58, "Si": 0.21}}, "run_times": ["r²SCAN+rVV10 relaxation, perturbation theory with a field and Allen–Feldman sums in our DFT code (126 atoms): 2,432 s on 16 vCPUs (AMD EPYC)."]}